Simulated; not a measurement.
{"formula": "La2Pd5Al3", "space_group": "Ibam", "property": "optical response and colour of a metal", "method": {"name": "r²SCAN", "program": "dft", "known_error": "In our tests on 21 metals, its reflectance near 633 nm missed the measured one by 4 percentage points in the median, but by 19 to 28 in copper, TiN and AuAl₂, and in an earlier test by 38 in VN."}, "notes": ["The spectrum is that of independent particles, without local fields or spin–orbit coupling. The free electrons' damping isn't calculated, but taken as 0.1 eV. The transitions between bands are smeared by 0.1 eV, and their lifetimes, which would smooth peaks and dips, are left out.", "A reflectance is a flat surface's at normal incidence, and the colour is that of its mirror reflection in daylight. They and ε are means over polarisations. The film is free-standing and has that mean ε, and the sunlight is AM1.5G. The sphere is far smaller than the wavelength, and a value for a range is a mean over photon energy.", "r²SCAN misplaces the f levels of La, so the transitions from or to them are unreliable.", "The lowest plasmon is taken as the first energy at which ε₁ rises through zero with an ε₂ under 2, or under 5 if that zero is sharp. The strongest peak of energy loss can lie far higher. Over 8 eV ε₁ often grazes zero, so the plasmon can be many eV wide, and another zero could have counted. Its energy hasn't been tested against measurement."], "values": {"unscreened_plasma_energy_of_free_electrons_eV": 3.15, "least_unscreened_plasma_energy_over_polarisations_eV": 2.8, "polarisation_of_plasmon_and_onset": "along b", "lowest_plasmon_eV": 12.28, "interband_onset_eV": null, "reflectance_percent": {"450 nm": 51, "550 nm": 53, "633 nm": 60, "650 nm": 60}, "permittivity_at_633_nm": {"ε1": -6.8, "ε2": 16}, "interband_ε2": {"0.5 eV": 96, "0.75 eV": 54, "1 eV": 40, "1.25 eV": 27, "1.5 eV": 21, "2 eV": 15, "3 eV": 9.4, "5 eV": 6.2}, "plasmonic_quality_−ε1/ε2_at_633_nm": 0.43, "colour_CIELAB": {"L*": 79, "a*": 3, "b*": 4, "C*": 5}, "sunlight_absorbed_by_an_opaque_piece_percent": 38, "daylight_through_a_10_nm_film_percent": 31, "width_of_hyperbolic_range_eV": 0.0, "absorption_of_a_small_sphere_in_water_um2_per_um3": {"400 to 700 nm": 22, "700 to 1350 nm": 5.4}, "mean_interband_ε2_from_800_to_2500_nm": 43}, "structure": {"cell": {"a": 10.78, "b": 12, "c": 6.018}, "sites": [["La", "8j", 0.2301, 0.1332, 0], ["Pd", "4a", 0, 0, 0.25], ["Pd", "8g", 0, 0.281, 0.25], ["Pd", "8j", 0.172, 0.4017, 0], ["Al", "4b", 0.5, 0, 0.25], ["Al", "8j", 0.0971, 0.8599, 0]], "relaxed_in": "r²SCAN", "starting_structure": "a calculated one from the Alexandria database"}, "ground_state": {"method": "r²SCAN", "program": "dft", "energy_above_hull_meV_per_atom": 46, "magnetic_order": "none"}, "notes_on_the_results": {"notes": ["The free electrons' plasma energy is 3.15 eV (3.2 along a, 3.5 along b and 2.8 along c). The plasmon is given for light polarised along b, where the crystal conducts best. With the transitions between bands, the lowest plasmon lies at 12.28 eV, where that polarisation's ε₁ rises through zero and ε₂, with the free electrons' part, is 1.4.", "For light polarised along b, the ε₂ of the transitions between bands is already over 1 at 0.3 eV, the lowest energy that is looked at, so no onset is given. A clear window, in which it stays under 1 just above the plasmon, is looked for only where the plasmon lies under 5 eV.", "At 633 nm, depending on the polarisation, it reflects 59% along a, 63% along b and 58% along c, a contrast of 6 points by the unrounded values.", "The absorption of a small sphere of it in water has no strong, clear peak between 0.5 and 5 eV, but rises to 77 μm² per μm³ by 5 eV. The sphere's plasmon needs ε₁ near −3.5 and a small ε₂.", "From 3.15 eV to 3.80 eV, ε₁ is negative for one polarisation and positive for another, and that is the widest of several such stretches. But to count as hyperbolic it has to be larger in size than ε₂ in both, and no such range is 0.05 eV wide. Within that stretch it comes nearest at 3.40 eV, where ε is 1.1 + 8.9i along a, −2.4 + 8.7i along b and −2.2 + 7.9i along c."]}, "run_times": {"this_property": ["r²SCAN single point with independent-particle optics (20 atoms, 160 k-points, 80-point k-mesh for the optics, 333 bands, k·p interpolation between the k-points): 2.5 min on 16 vCPUs (Intel Xeon)."]}}